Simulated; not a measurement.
{"formula": "HfZr2", "space_group": "Cmcm", "property": "Bader charges", "method": {"name": "r²SCAN, with Bader's analysis of the density", "program": "our DFT code", "known_error": "In our tests on over 100 crystals, our DFT code's and VASP's mean charges of an element differed by 0.01 e in the median, and by about 0.3 e at most, in perchlorates, where our DFT code's match a calculation with all the electrons."}, "notes": ["A Bader charge is not an oxidation state: in a salt it's usually smaller, and in an alloy it also counts how the atoms share the space.", "Our own script averages the atoms' charges, and gives any maximum of the density on a bond between two like atoms of a non-metal or metalloid to those atoms.", "Electrons between the atoms, as in an electride, count as an atom's unless the density has a maximum there.", "The values leave out spin–orbit coupling."], "values": {"mean_charges_e": {"Hf": -0.59, "Zr": 0.29}, "mean_basin_volumes_Å3": {"Hf": 26.5, "Zr": 21.4}}, "structure": {"cell": {"a": 9.7, "b": 5.598, "c": 5.11}, "sites": [["Hf", "4c", 0, 0.1638, 0.25], ["Zr", "8g", 0.165, 0.6687, 0.25]], "relaxed_in": "r²SCAN", "starting_structure": "a calculated one from the Open Quantum Materials Database"}, "ground_state": {"method": "r²SCAN", "program": "our DFT code", "energy_above_hull_meV_per_atom": 42, "magnetic_order": "none"}, "notes_on_the_results": {"notes": ["The remaining notes are on the crystal's structure and ground state.", "The crystal lies 42 meV per atom above another structure of this formula, one from OQMD in space group P6/mmm."]}, "run_times": {"this_property": ["Our DFT code, r²SCAN single point with Bader charges (6 atoms, 672 k-points): 69 s on 4 vCPUs (Intel Xeon)."]}}